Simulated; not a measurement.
{"formula": "Ti2P", "space_group": "I4/mmm", "property": "relaxed structure and formation energy", "method": {"name": "r²SCAN", "program": "dft", "known_error": "On compounds other than oxides and halides in our tests, it missed measured formation enthalpies by 0.06 eV per atom and volumes by 1.6% on average. Its competing phases and elements may have used any of our builds. Put on one zero, their energies agreed within 0.13 meV per atom in nine of ten, but about one magnetic run in fifty ended in another state."}, "notes": ["A learned potential took the relaxation's first steps, and DFT finished it. No distortion of lower symmetry was looked for, except any that an order of spins or orbitals brings, so the crystal may be unstable against one.", "The hull is built from a list of measured and predicted phases of these elements, in the same method. Most of those were relaxed by a learned potential and then loosely by DFT, which in a few left the potential's cell as it was.", "In our tests the cohesive energies of 22 transition metals missed by 0.4 eV per atom on average, and a compound carries its elements' errors in proportion.", "The states at the Fermi level are averaged over about 0.1 eV.", "A label such as Ti1 counts that element's sites, in the structure's order.", "The formation energy is relative to ω-Ti (lower in r²SCAN than its usual form) and black P (measured enthalpies usually start from red P or else from white P, which lies higher)."], "caution": "Some of these results are doubtful; see the notes after them.", "structure": {"cell": {"a": 3.576, "c": 13.768}, "sites": [["Ti", "4c", 0, 0.5, 0], ["Ti", "4e", 0, 0, 0.1797], ["P", "4e", 0, 0, 0.3634]], "relaxed_in": "r²SCAN", "before_relaxation": {"source": "a calculated one from the Open Quantum Materials Database", "space_group": "I4/mmm", "cell": {"a": 3.566, "c": 13.822}, "sites": [["Ti", "4c", 0, 0.5, 0], ["Ti", "4e", 0, 0, 0.1797], ["P", "4e", 0, 0, 0.3631]]}}, "values": {"formation_energy_eV_per_atom": -1.135, "energy_above_hull_meV_per_atom": 30, "cohesive_energy_eV_per_atom": 5.39, "band_gap_eV": 0.0, "states_at_fermi_level_per_eV_per_atom": 0.55, "unenhanced_sommerfeld_coefficient_mJ_per_K2_per_mol_of_atoms": 1.29, "density_g_per_cm3": 4.78, "volume_Å3_per_atom": 14.67, "magnetic_order": "none", "dimensions_of_bonding": 3, "is_polar": false, "nearest_neighbours_Å": {"Ti–P": 2.53, "Ti–Ti": 2.53}, "neighbours": {"Ti1": "8 Ti (4 at 2.53 and 4 at 3.05 Å) and 4 P at 2.59 Å", "Ti2": "5 P (1 at 2.53 and 4 at 2.60 Å) and 8 Ti (4 at 3.05 and 4 at 3.18 Å)", "P": "9 Ti (1 at 2.53, 4 at 2.59 and 4 at 2.60 Å)"}, "lowest_mixture_of_other_formulas": [{"formula": "Ti7P4", "space_group": "C2/m", "share_of_atoms": 0.733, "formation_energy_eV_per_atom": -1.225, "structure_is_from": "the Materials Project"}, {"formula": "Ti3P", "space_group": "P4_2/n", "share_of_atoms": 0.267, "formation_energy_eV_per_atom": -0.927, "structure_is_from": "the Materials Project"}], "energy_above_that_mixture_meV_per_atom": 10}, "measured": ["Measured on Ti2P (phase not stated): density 4.67 g/cm³ (X-ray).", "Measured on Ti2P (P-62m): volume 14.75 Å³/atom (diffraction)."], "notes_on_the_results": {"notes": ["Through its 4 P, Ti1 shares edges with 10 Ti, and corners with 12 Ti (Ti–P–Ti 130 to 136°). Through its 5 P, Ti2 shares edges with 12 Ti, and corners with 16 Ti (Ti–P–Ti 130 to 154°).", "The crystal lies 30 meV per atom above another structure of this formula, one from OQMD in space group Pnma. That structure has a formation energy of −1.165 eV per atom and 14.7 Å³ per atom, and is listed with 12 atoms in its primitive cell. On its own mesh of k-points, that structure's gap is zero in r²SCAN.", "Another structure of this formula, one from the Materials Project in space group P-62m, lies 17 meV per atom below the crystal.", "The relaxed crystal is itself among the listed phases, one built by analogy with a form of Ti₂Sb.", "No lower state came from starting with parallel or opposed spins."]}, "run_times": {"relaxation_and_ground_state": ["The learned potential PET-MAD, first guess at the structure, which DFT may not use (6 atoms): 13 s on 4 vCPUs (AMD EPYC).", "r²SCAN single point, 12 runs: from 6 s (6 atoms, 400 k-points, light settings) to 26 s (12 atoms, 200 k-points, spin-polarised, light settings) on 4 vCPUs (Intel Xeon), summing to 2.8 min.", "r²SCAN single point (12 atoms, 288 k-points, spin-polarised, light settings): 26 s on 16 vCPUs (Intel Xeon).", "r²SCAN relaxation (6 atoms, 512 k-points, 5 steps): 11 s on 4 vCPUs (Intel Xeon).", "r²SCAN single point with band energies (6 atoms, 512 k-points, bands at 223 k-points): 28 s on 4 vCPUs (Intel Xeon).", "Together these used 22 vCPU-minutes."]}}